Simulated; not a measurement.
{"formula": "C36H38N4O2", "space_group": "C2", "property": "orbital make-up of the electronic states", "method": {"name": "r²SCAN+rVV10, with Löwdin's projections of the states", "program": "our DFT code", "known_error": "In our tests on 61 crystals, our DFT code and VASP agreed within 0.05 eV on a centre and 1 point on a share nine times in ten, but another choice of orbitals often changes a share by 10 to 60% of itself, and typically moves a centre by 0.1 eV, or by 0.3 for an early metal's d and 0.7 for a metal's p."}, "notes": ["Our DFT code projects the states on free atoms' orbitals, made orthogonal by Löwdin's method, and our own script averages over energy, so counts and shares are approximate.", "A shell's centre is the mean energy of the middle 80% of its filled states, over all its element's atoms, and its marks are the means around their 10% and 90% points. Its count includes its share of the bonds, so a formally empty shell has one too.", "Energies are from the valence-band top, and states are counted down to −12 eV. A shell may have gaps between its marks, so its centre is a mean and needn't be a level. Weight in a distant band can pull a mark far out, and the centre too.", "The shares of the highest filled and the lowest empty state are means over any states that are degenerate with them. Those within 0.3 eV can differ, since a flatter band nearby can outweigh that state.", "The rest of the states lies in shells that aren't named, such as most elements' outer s, or in no orbital, as between the atoms.", "The remaining notes are on the crystal's structure and ground state.", "In a crystal of molecules, the gap in r²SCAN+rVV10 was typically 35 to 45% narrower than by G₀W₀ in our tests."], "caution": "Some of these results are doubtful; see the notes after them.", "structure": {"cell": {"a": 16.207, "b": 9.35, "c": 10.056, "beta": 110.35}, "sites": [["C", "4c", 0.0127, 0, 0.2567], ["C", "4c", 0.0247, 0.1474, 0.2806], ["C", "4c", 0.0487, 0.5756, 0.0214], ["C", "4c", 0.0518, 0.9252, 0.6983], ["C", "4c", 0.0612, 0.9267, 0.1834], ["C", "4c", 0.0802, 0.2245, 0.2296], ["C", "4c", 0.0942, 0.471, 0.9764], ["C", "4c", 0.0967, 0.6885, 0.1072], ["C", "4c", 0.104, 0.5023, 0.6234], ["C", "4c", 0.1147, 0.008, 0.1282], ["C", "4c", 0.1205, 0.6407, 0.5564], ["C", "4c", 0.1231, 0.1538, 0.1499], ["C", "4c", 0.1435, 0.7634, 0.664], ["C", "4c", 0.1568, 0.9083, 0.6012], ["C", "4c", 0.185, 0.4791, 0.01], ["C", "4c", 0.1878, 0.6962, 0.1405], ["C", "4c", 0.1936, 0.6181, 0.4959], ["C", "4c", 0.2314, 0.5931, 0.0904], ["H", "4c", 0.0114, 0.2001, 0.6608], ["H", "4c", -0.0022, 0.7425, 0.1858], ["H", "4c", 0.0499, 0.5129, 0.6636], ["H", "4c", 0.0576, 0.3832, 0.9125], ["H", "4c", 0.0605, 0.672, 0.4696], ["H", "4c", 0.0888, 0.3387, 0.248], ["H", "4c", 0.0892, 0.4146, 0.5468], ["H", "4c", 0.1402, 0.9057, 0.4863], ["H", "4c", 0.1472, 0.9556, 0.064], ["H", "4c", 0.1629, 0.4732, 0.713], ["H", "4c", 0.1632, 0.2138, 0.1032], ["H", "4c", 0.1733, 0.5379, 0.4119], ["H", "4c", 0.2025, 0.7324, 0.7528], ["H", "4c", 0.2096, 0.7153, 0.4496], ["H", "4c", 0.2224, 0.9528, 0.6511], ["H", "4c", 0.1978, 0.1001, 0.8812], ["H", "4c", 0.2192, 0.3967, 0.9735], ["H", "4c", 0.2248, 0.7801, 0.2102], ["H", "4c", 0.2538, 0.5805, 0.578], ["O", "4c", 0.0952, 0.0044, 0.6308], ["N", "4c", 0.0506, 0.7824, 0.1632], ["N", "4c", 0.0733, 0.7927, 0.7207]], "relaxed_in": "r²SCAN+rVV10", "starting_structure": "a measured one from the Crystallography Open Database"}, "values": {"filled_shells": {"C 2p": {"electrons_per_atom": 2.8, "centre_eV": -5.38, "lower_mark_eV": -9.9, "upper_mark_eV": -1.9}, "H 1s": {"electrons_per_atom": 0.7, "centre_eV": -5.91, "lower_mark_eV": -10.2, "upper_mark_eV": -3.3}, "O 2p": {"electrons_per_atom": 4.4, "centre_eV": -5.32, "lower_mark_eV": -9.6, "upper_mark_eV": -1.6}, "N 2p": {"electrons_per_atom": 3.7, "centre_eV": -4.89, "lower_mark_eV": -10.3, "upper_mark_eV": -0.7}}, "shares_within_0.3_eV_of_the_valence_band_top_percent": {"C 2p": 65, "N 2p": 32, "H 1s": 1, "the rest": 2}, "shares_within_0.3_eV_of_the_conduction_band_bottom_percent": {"C 2p": 76, "N 2p": 15, "O 2p": 2, "H 1s": 2, "the rest": 5}, "shares_of_the_highest_filled_state_percent": {"C 2p": 66, "N 2p": 32, "H 1s": 1, "the rest": 2}, "shares_of_the_lowest_empty_state_percent": {"C 2p": 75, "N 2p": 14, "H 1s": 3, "O 2p": 3, "the rest": 6}}, "ground_state": {"method": "r²SCAN+rVV10", "program": "our DFT code", "energy_above_hull_meV_per_atom": 158, "magnetic_order": "none"}, "notes_on_the_results": {"notes": ["What a shell has below the lowest energy that is counted, as in the 2s bands of N, O and F, is left out, so its count can be short. That limit may run through a band here, so the marks and centres of H 1s and N 2p may depend on it.", "The remaining notes are on the crystal's structure and ground state.", "Its volume ends 7% smaller than in the measured structure from which it began. The calculation leaves out thermal and zero-point expansion."]}, "run_times": {"this_property": ["Our DFT code, r²SCAN+rVV10 single point with density of states (80 atoms, 48 k-points, 384-point k-mesh for the density of states): 5.6 min on 16 vCPUs (AMD EPYC)."]}}